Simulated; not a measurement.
{"formula": "ZnBeS2", "space_group": "Pna2_1", "property": "Raman spectrum", "method": {"name": "harmonic modes at Γ, from force constants, Born charges and Raman tensors by perturbation theory in r²SCAN, with Placzek's formula for a powder's areas at 532 nm and 300 K, off resonance", "program": "The DFT code, with our own scripts for the modes, their symmetries and their areas", "known_error": "In our tests on 40 insulators, half of 110 measured Raman lines were met within 1.4%, and nine in ten within 7%; the line of largest area was the one that is measured strongest in 8 of 10 crystals (whose spectra we took from memory), and no efficiency was set against a measured one."}, "notes": ["Strongest means of largest area. Widths aren't calculated, and a narrow line may stand taller.", "Only a few kinds of bond are examined in naming a mode's motion, so it may also stretch others.", "Stability away from Γ wasn't calculated.", "The remaining notes are on the crystal's structure and ground state.", "The gap in r²SCAN is typically 20 to 30% too narrow, by our tests."], "structure": {"cell": {"a": 6.238, "b": 7.251, "c": 5.95}, "sites": [["Zn", "4a", 0.0877, 0.1239, 0], ["Be", "4a", 0.077, 0.6255, 0.0015], ["S", "4a", 0.0669, 0.6096, 0.6447], ["S", "4a", 0.0988, 0.1404, 0.6093]], "relaxed_in": "r²SCAN", "starting_structure": "a calculated one from the Alexandria database"}, "values": {"lines_allowed_by_symmetry": 45, "strongest_line_cm-1": 320, "strongest_line_percent_of_area": 33, "strongest_line_efficiency_1e-9_per_cm_per_sr": 79, "total_efficiency_1e-9_per_cm_per_sr": 240, "lines": [{"frequency_cm-1": 92, "symmetry": "A1", "area_percent_of_strongest": 5, "kinetic_energy_and_motion": "Zn 75%, S 24%"}, {"frequency_cm-1": 95, "symmetry": "A2", "area_percent_of_strongest": "<1", "kinetic_energy_and_motion": "Zn 71%, S 27%"}, {"frequency_cm-1": 95, "symmetry": "B1", "area_percent_of_strongest": "<1", "kinetic_energy_and_motion": "Zn 68%, S 29%"}, {"frequency_cm-1": 111, "symmetry": "A2", "area_percent_of_strongest": "<1", "kinetic_energy_and_motion": "Zn 81%, S 18%"}, {"frequency_cm-1": 115, "symmetry": "A1", "area_percent_of_strongest": 6, "kinetic_energy_and_motion": "Zn 79%, S 19%"}, {"frequency_cm-1": 126, "symmetry": "B2", "area_percent_of_strongest": 1, "kinetic_energy_and_motion": "Zn 80%, S 19%"}, {"frequency_cm-1": 128, "symmetry": "B1", "area_percent_of_strongest": 1, "kinetic_energy_and_motion": "Zn 74%, S 23%"}, {"frequency_cm-1": 137, "symmetry": "B2", "area_percent_of_strongest": "<1", "kinetic_energy_and_motion": "Zn 86%"}, {"frequency_cm-1": 142, "symmetry": "A2", "area_percent_of_strongest": "<1", "kinetic_energy_and_motion": "Zn 81%, S 17%"}, {"frequency_cm-1": 185, "symmetry": "B1", "area_percent_of_strongest": 13, "kinetic_energy_and_motion": "S 46%, Zn 41%"}, {"frequency_cm-1": 186, "symmetry": "A1", "area_percent_of_strongest": 28, "kinetic_energy_and_motion": "S 64%, Zn 19%, Be 17%"}, {"frequency_cm-1": 202, "symmetry": "A1", "area_percent_of_strongest": 8, "kinetic_energy_and_motion": "S 58%, Zn 29%"}, {"frequency_cm-1": 207, "symmetry": "A2", "area_percent_of_strongest": 3, "kinetic_energy_and_motion": "S 78%, Be 19%"}, {"frequency_cm-1": 210, "symmetry": "B2", "area_percent_of_strongest": 4, "kinetic_energy_and_motion": "S 47%, Zn 42%"}, {"frequency_cm-1": 238, "symmetry": "A2", "area_percent_of_strongest": 2, "kinetic_energy_and_motion": "S 70%, Zn 21%"}, {"frequency_cm-1": 240, "symmetry": "B1", "area_percent_of_strongest": "<1", "kinetic_energy_and_motion": "S 71%, Zn 19%"}, {"frequency_cm-1": 286, "symmetry": "B2", "area_percent_of_strongest": "<1", "kinetic_energy_and_motion": "S 77%, Zn 17%"}, {"frequency_cm-1": 288, "symmetry": "A2", "area_percent_of_strongest": "<1", "kinetic_energy_and_motion": "S 88%"}, {"frequency_cm-1": 294, "symmetry": "A1", "area_percent_of_strongest": 1, "kinetic_energy_and_motion": "S 75%, Zn 20%"}, {"frequency_cm-1": 297, "symmetry": "B1", "area_percent_of_strongest": "<1", "kinetic_energy_and_motion": "S 74%, Zn 24%"}, {"frequency_cm-1": 303, "symmetry": "A1", "area_percent_of_strongest": 46, "kinetic_energy_and_motion": "S 85%"}, {"frequency_cm-1": 304, "symmetry": "B1", "area_percent_of_strongest": 2, "kinetic_energy_and_motion": "S 83%"}, {"frequency_cm-1": 314, "symmetry": "B2", "area_percent_of_strongest": 1, "kinetic_energy_and_motion": "S 95%"}, {"frequency_cm-1": 316, "symmetry": "A2", "area_percent_of_strongest": "<1", "kinetic_energy_and_motion": "S 87%"}, {"frequency_cm-1": 320, "symmetry": "A1", "area_percent_of_strongest": 100, "kinetic_energy_and_motion": "S 95%"}, {"frequency_cm-1": 327, "symmetry": "B2", "area_percent_of_strongest": 2, "kinetic_energy_and_motion": "S 82%"}, {"frequency_cm-1": 331, "symmetry": "A1", "area_percent_of_strongest": 27, "kinetic_energy_and_motion": "S 87%"}, {"frequency_cm-1": 333, "symmetry": "A2", "area_percent_of_strongest": 1, "kinetic_energy_and_motion": "S 87%"}, {"frequency_cm-1": 333, "symmetry": "B2", "area_percent_of_strongest": 2, "kinetic_energy_and_motion": "S 95%"}, {"frequency_cm-1": 335, "symmetry": "B1", "area_percent_of_strongest": 8, "kinetic_energy_and_motion": "S 89%"}, {"frequency_cm-1": 342, "symmetry": "A2", "area_percent_of_strongest": 5, "kinetic_energy_and_motion": "S 88%"}, {"frequency_cm-1": 351, "symmetry": "B2", "area_percent_of_strongest": 2, "kinetic_energy_and_motion": "S 92%"}, {"frequency_cm-1": 361, "symmetry": "B1", "area_percent_of_strongest": "<1", "kinetic_energy_and_motion": "S 98%"}, {"frequency_cm-1": 494, "symmetry": "B2", "area_percent_of_strongest": "<1", "kinetic_energy_and_motion": "Be 85%; stretches Be–S"}, {"frequency_cm-1": 502, "symmetry": "B1", "area_percent_of_strongest": "<1", "kinetic_energy_and_motion": "Be 80%, S 20%; stretches Be–S"}, {"frequency_cm-1": 504, "symmetry": "A1", "area_percent_of_strongest": 1, "kinetic_energy_and_motion": "Be 87%; stretches Be–S"}, {"frequency_cm-1": 513, "symmetry": "A1", "area_percent_of_strongest": 2, "kinetic_energy_and_motion": "Be 79%, S 21%; stretches Be–S"}, {"frequency_cm-1": 516, "symmetry": "A2", "area_percent_of_strongest": "<1", "kinetic_energy_and_motion": "Be 80%, S 20%; stretches Be–S"}, {"frequency_cm-1": 521, "symmetry": "A2", "area_percent_of_strongest": "<1", "kinetic_energy_and_motion": "Be 88%; stretches Be–S"}, {"frequency_cm-1": 526, "symmetry": "A1", "area_percent_of_strongest": 9, "kinetic_energy_and_motion": "Be 87%; stretches Be–S"}, {"frequency_cm-1": 529, "symmetry": "B2", "area_percent_of_strongest": 2, "kinetic_energy_and_motion": "Be 90%; stretches Be–S"}, {"frequency_cm-1": 533, "symmetry": "B1", "area_percent_of_strongest": 1, "kinetic_energy_and_motion": "Be 90%; stretches Be–S"}, {"frequency_cm-1": 554, "symmetry": "B2", "area_percent_of_strongest": 2, "kinetic_energy_and_motion": "Be 89%; stretches Be–S"}, {"frequency_cm-1": 557, "symmetry": "A2", "area_percent_of_strongest": 10, "kinetic_energy_and_motion": "Be 91%; stretches Be–S"}, {"frequency_cm-1": 569, "symmetry": "B1", "area_percent_of_strongest": 1, "kinetic_energy_and_motion": "Be 88%; stretches Be–S"}], "optical_modes_by_where_symmetry_allows_them": {"Raman": "12A2", "Raman and infrared": "11A1 + 11B1 + 11B2"}, "mean_electronic_permittivity": 5.22}, "ground_state": {"method": "r²SCAN", "program": "dft", "energy_above_hull_meV_per_atom": 14, "magnetic_order": "none"}, "notes_on_the_results": {"notes": ["In the vibration at 320 cm⁻¹, with the largest move of an atom taken as 0.1 Å, the first-order changes of length include +0.03 to +0.05 Å for Be–S (2.11 to 2.13 Å long) and −0.11 to +0.01 Å for Zn–S (2.32 to 2.33 Å long).", "For the three strongest lines, the sites with at least 15% of the kinetic energy are: S1 (54%) and S2 (40%) in the A1 line at 320 cm⁻¹; S1 (62%) and S2 (23%) in the A1 line at 303 cm⁻¹; S2 (44%), S1 (20%), Zn (19%) and Be (17%) in the A1 line at 186 cm⁻¹. An element's sites are numbered in the structure's order.", "Polar modes are given at their transverse frequencies, with only the Raman area that is scattered within about 15 cm⁻¹ of those. Their longitudinal and oblique waves scatter at other frequencies, up to 605 cm⁻¹, and are left out of the lines, the total and the shares."]}, "run_times": {"this_property": ["r²SCAN DFPT Γ-point phonons, permittivity and Born charges with their ground state (16 atoms, 36 k-points, further k-points of its own for the field's response): 41 s on 16 vCPUs (AMD EPYC).", "r²SCAN DFPT Raman tensors and χ⁽²⁾ with their ground state (16 atoms, 3×3×3 k-mesh, 180-point k-mesh for the density and further k-points of its own for the field's response): 2.0 min on 16 vCPUs (AMD EPYC).", "Together these used 44 vCPU-minutes."]}}